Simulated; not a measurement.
{"formula": "Hg2ZnSe3", "space_group": "Cc", "property": "electronic permittivity and Born charges", "method": {"name": "HSE06 perturbation theory, with the ions held, on the structure from r²SCAN+rVV10", "program": "dft", "known_error": "In our tests of HSE06 on 19 crystals without moments, the electronic permittivity was typically 2% from the measured one, and at worst 35% too low."}, "notes": ["HSE06, or a U, can also open a gap in a crystal that is really a metal, and an insulator's response then doesn't apply to it.", "The structure's stability wasn't tested in HSE06.", "The remaining notes are on the crystal's structure and ground state.", "The ground state's two gaps alone don't show whether spin–orbit coupling has inverted the bands."], "caution": "Some of these results are doubtful; see the notes after them.", "values": {"electronic_permittivity": null, "refractive_index": null, "principal_refractive_indices": null, "birefringence": null, "reflectance_below_the_gap": null, "electronic_polarisability_Å3_per_formula_unit": null, "electronic_permittivity_tensor": null, "born_charges_e": null}, "structure": {"cell": {"a": 7.29, "b": 12.711, "c": 7.276, "beta": 109.05}, "sites": [["Hg", "4a", 0, 0.0847, 0], ["Hg", "4a", 0.0058, 0.2569, 0.5009], ["Zn", "4a", 0.0007, 0.4203, -0.0008], ["Se", "4a", 0.1147, 0.4287, 0.3566], ["Se", "4a", 0.1213, 0.2623, 0.8863], ["Se", "4a", 0.1468, 0.0852, 0.3861]], "relaxed_in": "r²SCAN+rVV10", "starting_structure": "a calculated one from the Alexandria database"}, "ground_state": {"method": "r²SCAN+rVV10", "program": "dft", "energy_above_hull_meV_per_atom": 23, "magnetic_order": "none"}, "notes_on_the_results": {"notes": ["The numbers that follow are only as calculated, and are too unsure to count as results. The response to a field didn't converge with the k-points of our usual mesh, and no finer one was run.", "Electronic permittivity ε∞, with the ions held: 8.23 along b, and from 8.09 to 8.35 in the plane of a and c, with a mean of 8.22. Well below the gap and above the vibrations, the mean gives a refractive index of 2.867, and the birefringence is 0.046.", "Born charges in e, as means over directions: Hg1 +2.91, Hg2 +2.90, Zn +2.19, Se1 −2.61, Se2 −2.70, Se3 −2.70.", "The crystal has no gap in r²SCAN+rVV10, and a separate run found one of 0.57 eV in HSE06. Band gap in HSE06, with spin–orbit coupling: 0.46 eV, against 0.57 eV without it.", "Where the gap without exact exchange is narrow or closed, as it is here, HSE06's electronic permittivity can be far off.", "The remaining notes are on the crystal's structure and ground state.", "The ground state's bands, in r²SCAN+rVV10, touch or overlap only slightly, and that functional can close a real gap."]}, "run_times": {"this_property": ["HSE06 single point (12 atoms, 3×3×3 k-mesh): 41 s on 16 vCPUs (AMD EPYC).", "HSE06 DFPT permittivity and Born charges with their ground state (12 atoms, 3×3×3 k-mesh): 19 min on 32 vCPUs (AMD EPYC).", "Together these used 10 vCPU-hours."]}}